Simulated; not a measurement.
{"material": "amorphous SiO₂/largely crystalline HfO₂ with an oxide layer of 50% Gd and 50% Yb", "family": "dipole layers between amorphous silica and largely crystalline hafnia", "design": {"dopant": "Gd", "codopant": "Yb", "share": 50}, "added_cations_1e14_per_cm2": {"Gd": 3.63, "Yb": 3.63}, "method": "Learned potentials made this structure. NEP89 quenched the two films, and PET-MAD relaxed them, and then, with every mass set to 25 u, melted the middle of the stack at 5000 K, held it at 3200 K for 4.5 ps, cooled it to 1400 K in 9 ps and then to 100 K, and relaxed it. r²SCAN in VASP at 420 eV (PAW, Γ point, dipole correction) then relaxed it for up to 12 steps, towards 0.12 eV/Å. Atoms tagged 0 stayed where the potentials put them, and those tagged 2 moved as one body. A threshold shift is the vacuum step of a blank, which is the same stack with a layer of HfO₂, less this stack's. The learned potential is poor for open 4f shells, so it melted Y in place of Gd, and only the DFT relaxation tells the two apart. There Gd is trivalent, with its 4f electrons held in the core, so their levels are left out of the gap. The learned potential is poor for open 4f shells, so it melted Lu in place of Yb, and only the DFT relaxation tells the two apart. There Yb is trivalent, with its 4f electrons held in the core, so their levels are left out of the gap. Our DFT code has no PAW file of Eu, Gd or Yb with 4f in the core, so VASP calculated these cells. The undoped ones are our DFT code's.", "check_against_measurements": "This method missed its check: for six elements, differences between mean shifts were 0.32 V off, where 0.25 was allowed and predicting no change gives 0.44. That supports a large change's direction, and not its size. The other quantities are unchecked. Measured with Gd alone, in other stacks: about −0.35 V from a cap of unknown dose, though +0.11 V without the gate's silicon overlayer (Caraveo-Frescas et al., Applied Physics Letters, 2012). No measured shift was compared for Yb.", "limits": "There is no silicon channel, gate metal or fixed charge, and the layer was put at the interface by hand. The potentials have no explicit long-range electrostatics. PET-MAD's energies favour large dipoles more than r²SCAN's do, so it probably exaggerates differences between layers. The slab's free faces can set its gap. The melt's height is fixed by an assumed volume for each oxide, which the added thickness mostly repeats.", "note": "This is one small glass. Its step scatters from glass to glass by 0.6 to 1.2 V, depending on the layer, so only the mean of many is a prediction. A state's shares are of its weight inside VASP's PAW spheres, and another division would give other shares.", "zero_of_the_shifts": "The blank only adds HfO₂ to HfO₂, which should shift nothing, yet its vacuum step lies 0.26 ± 0.05 V from that of the stack with no layer, for an unknown cause. So the zero of these shifts is unsure by about that much, and those from the blank were mostly more negative than the measured ones.", "threshold_shift_of_all_cells_V": {"mean": -0.424, "standard_error": 0.083, "cells": 128, "mean_from_the_stack_with_no_layer": -0.159}, "r2SCAN": {"vacuum_step_hafnia_less_silica_eV": -0.199, "slab_gap_eV": 4.181, "highest_filled_state_shares": {"O": 0.95, "Si": 0.0, "Hf": 0.05, "Yb": 0.0, "Gd": 0.0}, "lowest_empty_state_shares": {"O": 0.49, "Si": 0.42, "Hf": 0.0, "Yb": 0.03, "Gd": 0.06}, "threshold_shift_V": -1.419, "largest_force_left_eV_per_angstrom": 0.295, "dopants": {"Gd": {"effective_coordination_number": 4.83, "oxygen_bond_angstrom": 2.265, "share_of_its_oxygens_on_Si": 0.78, "share_of_its_oxygens_on_Hf": 0.17}, "Yb": {"effective_coordination_number": 5.59, "oxygen_bond_angstrom": 2.207, "share_of_its_oxygens_on_Si": 0.55, "share_of_its_oxygens_on_Hf": 0.45}}, "Si_O_Si_bridges": 39, "oxygens_on_one_Si": 18, "O_O_bonds": 0}, "structure_from_the_learned_potentials": {"cell_angstrom": [10.5, 10.5, 30.0], "elements": "O O O O O O Si Si O Si Si O Si Si O O O Si O O O O O Si O Si O O O O O O Si O O Si Si Si O Si O O O O Si O O O Si O O Si Si Si O Si O O O Si O Si O O O Si O O O Si O O O Hf O Hf O O Hf O O O O O Hf Hf O O O O O O Hf O Hf O O O O Hf O O O O O O Hf Hf Hf Hf O O Hf O O O Hf Hf O O O Hf O O O Hf Hf Hf O Hf O O O Hf Hf O O Hf O O O O O Hf Yb O O Gd Gd O O O O O Gd Gd O O O O Yb O Yb Yb", "tags": "01001011010111000000111110000110010111011001010100001110001000111111111121122112221212221211211211112221111212112222212221212222212112111211211111111111111111111111", "positions_angstrom": [[6.141, 8.973, 7.731], [0.25, 2.644, 12.667], [9.391, 1.949, 9.49], [10.166, 5.298, 6.684], [0.435, 7.584, 10.392], [6.963, 2.756, 8.843], [8.368, 3.202, 9.593], [3.789, 8.557, 15.84], [1.742, 6.793, 5.912], [4.376, 8.808, 10.94], [8.683, 5.002, 7.291], [8.99, 0.684, 11.589], [3.216, 3.976, 15.652], [4.808, 5.866, 17.263], [5.403, 3.307, 6.885], [3.148, 7.397, 8.089], [1.824, 9.548, 8.414], [3.17, 6.574, 6.685], [3.683, 3.306, 8.863], [4.172, 9.455, 9.48], [0.055, 10.464, 13.439], [6.728, 8.637, 17.027], [8.923, 6.099, 11.874], [3.412, 3.267, 10.411], [5.15, 7.371, 10.635], [0.199, 6.823, 6.435], [8.494, 9.266, 7.007], [4.538, 7.1, 5.956], [6.724, 8.22, 5.435], [3.061, 0.518, 12.948], [2.7, 3.719, 12.957], [7.877, 6.436, 7.069], [0.592, 8.653, 9.001], [1.836, 3.089, 10.609], [10.077, 9.801, 9.484], [9.042, 0.437, 9.974], [0.03, 6.62, 11.722], [6.657, 9.196, 15.523], [7.638, 0.006, 9.245], [7.848, 4.87, 12.042], [4.897, 5.511, 18.882], [3.407, 5.007, 6.936], [8.854, 4.558, 8.864], [0.769, 5.159, 11.754], [5.357, 8.448, 6.374], [7.289, 4.256, 13.436], [4.016, 9.436, 6.716], [5.463, 1.761, 13.355], [8.147, 7.855, 6.225], [7.968, 3.675, 6.605], [6.979, 1.038, 6.897], [7.304, 10.127, 7.718], [4.481, 0.901, 12.361], [5.219, 5.804, 10.324], [7.16, 0.245, 15.46], [4.506, 4.257, 7.852], [0.11, 7.644, 7.837], [5.345, 5.358, 8.765], [2.523, 8.342, 14.847], [3.329, 9.028, 8.164], [9.567, 7.525, 5.457], [6.842, 2.643, 7.233], [8.279, 3.562, 11.157], [8.945, 1.816, 14.171], [3.003, 8.414, 11.611], [9.82, 1.298, 12.872], [4.005, 4.798, 10.894], [4.332, 2.174, 11.196], [6.4, 5.284, 11.32], [1.382, 3.686, 12.068], [0.469, 7.408, 13.093], [5.166, 10.03, 11.731], [10.358, 3.573, 24.563], [3.354, 9.107, 19.197], [10.226, 5.28, 20.897], [10.356, 10.263, 23.037], [5.106, 9.145, 22.75], [6.89, 7.895, 20.694], [5.17, 6.752, 20.518], [5.106, 6.423, 22.551], [5.107, 3.893, 22.741], [6.854, 3.574, 24.56], [7.236, 3.09, 16.742], [8.606, 9.148, 22.745], [4.992, 1.334, 20.425], [6.856, 5.012, 23.031], [10.359, 6.379, 24.503], [10.354, 1.13, 24.514], [3.301, 2.521, 20.81], [1.605, 9.143, 22.746], [5.332, 2.957, 19.24], [3.388, 5.236, 20.915], [1.605, 7.671, 24.134], [3.316, 10.447, 20.863], [2.174, 0.992, 17.031], [8.607, 3.898, 22.748], [1.714, 7.837, 18.734], [1.529, 10.402, 18.786], [2.318, 2.288, 18.58], [3.388, 3.942, 19.324], [5.114, 1.172, 22.553], [8.606, 6.426, 22.548], [3.353, 8.819, 24.565], [6.887, 0.406, 20.78], [5.01, 8.038, 18.936], [3.292, 7.751, 20.742], [6.928, 3.992, 18.412], [1.606, 2.424, 24.139], [8.502, 6.61, 20.402], [5.106, 7.672, 24.137], [8.231, 2.868, 19.476], [8.582, 5.311, 18.667], [10.358, 5.01, 23.031], [3.357, 6.377, 24.507], [1.611, 6.42, 22.549], [10.354, 8.821, 24.562], [3.356, 10.258, 23.036], [10.361, 8.931, 18.818], [6.855, 6.38, 24.506], [6.856, 8.822, 24.563], [8.607, 1.178, 22.554], [1.662, 1.258, 20.397], [1.608, 3.891, 22.745], [5.114, 8.998, 14.999], [3.357, 3.571, 24.562], [3.357, 5.009, 23.032], [8.605, 7.676, 24.133], [5.108, 2.426, 24.136], [3.359, 1.129, 24.506], [8.82, 1.165, 20.385], [1.602, 1.171, 22.556], [0.046, 2.455, 20.404], [1.557, 4.958, 19.095], [6.856, 10.264, 23.038], [10.152, 4.003, 19.177], [10.454, 10.458, 20.897], [6.83, 5.325, 20.817], [8.607, 2.425, 24.14], [4.919, 0.095, 18.918], [0.496, 0.912, 16.122], [6.861, 1.131, 24.514], [4.027, 7.092, 16.557], [2.942, 2.4, 15.839], [1.585, 6.57, 20.402], [8.24, 6.931, 16.711], [1.807, 4.769, 15.362], [9.633, 5.589, 15.621], [4.933, 3.918, 12.865], [0.84, 6.809, 15.283], [7.909, 8.357, 14.889], [10.378, 3.263, 17.427], [8.576, 7.832, 18.699], [10.219, 8.397, 16.662], [3.741, 4.559, 17.141], [10.369, 3.512, 15.449], [9.412, 10.134, 15.393], [4.57, 4.319, 14.856], [8.852, 10.434, 18.797], [10.348, 7.742, 20.465], [3.307, 9.676, 16.932], [1.872, 9.3, 13.054], [6.372, 5.692, 16.929], [6.805, 9.308, 19.029], [6.96, 2.306, 14.851]]}, "structure_after_r2SCAN": {"cell_angstrom": [10.5, 10.5, 30.0], "elements": "O O O O O O Si Si O Si Si O Si Si O O O Si O O O O O Si O Si O O O O O O Si O O Si Si Si O Si O O O O Si O O O Si O O Si Si Si O Si O O O Si O Si O O O Si O O O Si O O O Hf O Hf O O Hf O O O O O Hf Hf O O O O O O Hf O Hf O O O O Hf O O O O O O Hf Hf Hf Hf O O Hf O O O Hf Hf O O O Hf O O O Hf Hf Hf O Hf O O O Hf Hf O O Hf O O O O O Hf Yb O O Gd Gd O O O O O Gd Gd O O O O Yb O Yb Yb", "tags": "01001011010111000000111110000110010111011001010100001110001000111111111121122112221212221211211211112221111212112222212221212222212112111211211111111111111111111111", "positions_angstrom": [[6.141, 8.973, 7.731], [0.205, 2.655, 12.631], [9.391, 1.949, 9.49], [10.166, 5.298, 6.684], [0.44, 7.597, 10.388], [6.963, 2.756, 8.843], [8.366, 3.202, 9.6], [3.745, 8.592, 15.84], [1.742, 6.793, 5.912], [4.391, 8.823, 10.948], [8.683, 5.002, 7.291], [8.982, 0.676, 11.595], [3.158, 4.006, 15.684], [4.754, 5.902, 17.278], [5.403, 3.307, 6.885], [3.148, 7.397, 8.089], [1.824, 9.548, 8.414], [3.17, 6.574, 6.685], [3.683, 3.306, 8.863], [4.172, 9.455, 9.48], [0.043, 10.505, 13.478], [6.734, 8.721, 17.04], [8.891, 6.125, 11.834], [3.381, 3.304, 10.411], [5.182, 7.399, 10.612], [0.199, 6.823, 6.435], [8.494, 9.266, 7.007], [4.538, 7.1, 5.956], [6.724, 8.22, 5.435], [3.011, 0.535, 12.908], [2.658, 3.748, 12.932], [7.877, 6.436, 7.069], [0.592, 8.653, 9.001], [1.799, 3.139, 10.586], [10.077, 9.801, 9.484], [9.041, 0.435, 9.981], [-0.002, 6.645, 11.721], [6.632, 9.205, 15.512], [7.638, 0.006, 9.245], [7.83, 4.888, 12.037], [4.847, 5.539, 18.892], [3.407, 5.007, 6.936], [8.854, 4.558, 8.864], [0.725, 5.182, 11.764], [5.357, 8.448, 6.374], [7.287, 4.269, 13.434], [4.016, 9.436, 6.716], [5.402, 1.798, 13.369], [8.147, 7.855, 6.225], [7.968, 3.675, 6.605], [6.979, 1.038, 6.897], [7.304, 10.127, 7.718], [4.441, 0.937, 12.356], [5.214, 5.827, 10.319], [7.1, 0.266, 15.403], [4.506, 4.257, 7.852], [0.11, 7.644, 7.837], [5.345, 5.358, 8.765], [2.493, 8.424, 14.819], [3.329, 9.028, 8.164], [9.567, 7.525, 5.457], [6.842, 2.643, 7.233], [8.258, 3.575, 11.153], [8.901, 1.844, 14.17], [3.03, 8.386, 11.626], [9.787, 1.316, 12.886], [3.974, 4.843, 10.87], [4.287, 2.202, 11.198], [6.386, 5.296, 11.311], [1.334, 3.706, 12.056], [0.42, 7.444, 13.087], [5.149, 10.071, 11.731], [10.332, 3.606, 24.545], [3.331, 9.133, 19.213], [10.188, 5.313, 20.896], [10.33, 10.296, 23.02], [5.08, 9.178, 22.732], [6.852, 7.911, 20.71], [5.136, 6.778, 20.516], [5.08, 6.456, 22.533], [5.081, 3.926, 22.723], [6.828, 3.607, 24.542], [7.223, 3.124, 16.75], [8.58, 9.181, 22.727], [4.964, 1.373, 20.418], [6.83, 5.045, 23.013], [10.333, 6.412, 24.485], [10.328, 1.163, 24.497], [3.278, 2.556, 20.814], [1.579, 9.176, 22.728], [5.32, 2.996, 19.252], [3.381, 5.275, 20.918], [1.579, 7.704, 24.117], [3.288, 10.482, 20.86], [2.15, 1.028, 17.068], [8.581, 3.931, 22.731], [1.673, 7.875, 18.759], [1.511, 10.428, 18.795], [2.32, 2.304, 18.593], [3.364, 3.97, 19.342], [5.088, 1.205, 22.536], [8.58, 6.458, 22.53], [3.327, 8.852, 24.547], [6.862, 0.448, 20.757], [4.984, 8.066, 18.936], [3.268, 7.787, 20.737], [6.909, 4.027, 18.428], [1.58, 2.457, 24.122], [8.465, 6.644, 20.411], [5.08, 7.705, 24.12], [8.216, 2.912, 19.468], [8.549, 5.356, 18.666], [10.332, 5.043, 23.014], [3.331, 6.41, 24.489], [1.585, 6.453, 22.531], [10.328, 8.853, 24.544], [3.33, 10.29, 23.019], [10.334, 8.974, 18.903], [6.83, 6.413, 24.488], [6.831, 8.854, 24.546], [8.581, 1.211, 22.536], [1.647, 1.293, 20.397], [1.582, 3.924, 22.727], [5.088, 8.981, 15.004], [3.332, 3.604, 24.544], [3.331, 5.042, 23.014], [8.579, 7.708, 24.115], [5.082, 2.459, 24.118], [3.333, 1.162, 24.488], [8.799, 1.208, 20.372], [1.576, 1.204, 22.539], [0.022, 2.465, 20.383], [1.537, 4.975, 19.151], [6.83, 10.296, 23.021], [10.111, 4.043, 19.22], [10.42, 10.474, 20.869], [6.801, 5.345, 20.796], [8.581, 2.458, 24.122], [4.873, 0.128, 18.925], [0.462, 0.978, 16.191], [6.835, 1.164, 24.496], [3.942, 7.119, 16.564], [2.894, 2.426, 15.851], [1.567, 6.602, 20.41], [8.207, 6.967, 16.769], [1.752, 4.792, 15.366], [9.575, 5.649, 15.647], [4.897, 3.984, 12.88], [0.812, 6.854, 15.326], [7.876, 8.347, 14.899], [10.422, 3.355, 17.468], [8.547, 7.89, 18.746], [10.174, 8.42, 16.704], [3.682, 4.593, 17.165], [10.285, 3.55, 15.471], [9.382, 10.173, 15.463], [4.508, 4.374, 14.883], [8.837, 10.486, 18.786], [10.322, 7.762, 20.49], [3.278, 9.712, 16.933], [1.822, 9.31, 13.005], [6.325, 5.746, 16.953], [6.777, 9.343, 19.061], [6.916, 2.328, 14.859]]}, "run_times": ["melt and quench of 2 cells with the learned potential PET-MAD, 64 runs (164 atoms): 2,868 to 4,470 s each on 4 vCPUs (AMD EPYC, Intel Xeon).", "r²SCAN relaxation in VASP, 128 runs (164 atoms): 917 to 5,126 s each on 16 vCPUs (AMD EPYC, Intel Xeon).", "HSE06 single point in VASP, 4 runs (164 atoms): 1,371 to 2,022 s each on 16 vCPUs (AMD EPYC, Intel Xeon)."]}